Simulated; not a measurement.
{"formula": "Ba2CaUO6", "space_group": "C2/m", "property": "point defect", "of": {"defect": "V on U's site"}, "method": {"name": "HSE06 supercell at one k-point, with the atoms held where r²SCAN left them after a search in PBEsol, and corrected for its size", "program": "VASP 6.6.1, with our DFT code for the band gap and the permittivities, and pydefect 0.10.1 for the correction", "known_error": "Twelve levels of V to Ni in five semiconductors, none an oxide or halide, lay 0.2 eV too near the valence band on average and up to 0.75."}, "notes": ["Charges from +3 to −1 were calculated, in a supercell of 60 atoms whose images lie 10.6 Å apart. There, at one mean-value k-point, away from Γ, VASP relaxed 25 defect structures with PBEsol, and then, with r²SCAN, the best at each charge that the defect held. A relaxation stops, often at its first step in the second functional, once it is predicted to gain under 4 meV more in the first or 8 meV in the second, and that gain is counted. One that runs out of steps may have up to 50 meV left. The size correction (after Kumagai and Oba) uses a static permittivity of 14.0 to 19.5 by axis.", "Where V has a partly filled d or f shell, its levels are less sure, since its structures and spins come from semilocal functionals, and a hybrid too can misplace such a shell. Much of the conduction-band bottom lies on U, whose 5f levels r²SCAN misplaces, so the defect's levels are less sure than usual.", "This V has no valence electron left to give once the defect's charge is −1, so at +1 the further holes are on the host's atoms. Only the nearest neighbours are listed, so longer bonds may be left out.", "The remaining notes are on the crystal's structure and ground state.", "Where empty 5f levels set the gap, that in r²SCAN can be far narrower than a hybrid functional's, and we haven't tested it against measurement.", "With spin–orbit coupling a gap in r²SCAN is usually too narrow, so it needn't be nearer the real one than the gap without."], "caution": "Some of these results are doubtful; see the notes after them.", "structure": {"cell": {"a": 10.617, "b": 6.117, "c": 6.193, "beta": 125.52}, "sites": [["Ba", "4i", 0.2502, 0, 0.7431], ["Ca", "2a", 0, 0, 0], ["U", "2d", 0, 0.5, 0.5], ["O", "4i", 0.2652, 0, 0.1902], ["O", "8j", 0.0413, 0.2621, 0.3063]], "relaxed_in": "r²SCAN", "starting_structure": "a calculated one from the Alexandria database"}, "values": {"host_band_gap_eV": 4.11, "stable_charges": [2, 1, -1], "transition_levels": [{"charges": "+2/+1", "above_valence_band_eV": 0.81, "below_conduction_band_eV": 3.3}, {"charges": "+1/-1", "above_valence_band_eV": 1.58, "below_conduction_band_eV": 2.53}]}, "ground_state": {"method": "r²SCAN", "program": "our DFT code", "energy_above_hull_meV_per_atom": 0, "magnetic_order": "none"}, "notes_on_the_results": {"notes": ["VASP then ran HSE06 on four of the defect's structures and on the perfect cell, with the atoms held. Those are the states that were stable in r²SCAN or might become so, with any other spin that lay lowest in PBEsol but that neither of the two could hold, and the hybrid hasn't tested any other charge. The valence-band top is the perfect cell's highest level, moved by r²SCAN's step from its k-point to the true top, and the gap of 4.1 eV is HSE06's by our DFT code. These values leave out spin–orbit coupling, which narrows the ground state's gap by 0.29 eV.", "As the Fermi level rises through the gap, the defect's charge goes from +2 to +1, then −1. (+2/+1) lies 0.81 eV above the valence-band top and 3.30 eV below the conduction-band bottom. (+1/−1) lies 1.58 eV above the valence-band top and 2.53 eV below the conduction-band bottom. It takes more than one electron at once (negative U), and there the charge 0 lies 0.36 eV higher.", "Counting from the valence-band top, the study from r²SCAN's energies, in the same gap, has (+2/+1) at 0.80 eV; (+1/−1) at 1.40 eV.", "At a charge of −1, it has 6 O at 1.90 to 1.94 Å, where U had 6 O at 2.09 Å. At a charge of +1, it has 5 O at 1.75 to 1.98 Å, where U had 6 O at 2.09 Å (of which 1 O is now 2.29 Å away), and lies 0.4 Å off the site, and one O atom has moved 1.2 Å off its site, and two O have formed a bond of 1.50 Å. At a charge of +2, with one unpaired electron and 81% of the atoms' spin on two O, it has 5 O at 1.72 to 2.03 Å, where U had 6 O at 2.09 Å (of which 1 O is now 2.56 Å away), and lies 0.5 Å off the site, and one O atom has moved 1.5 Å off its site, and two O have formed a bond of 1.37 Å.", "At a charge of +2, HSE06 leaves a force of 1.8 eV/Å, net of any in the perfect cell, on an atom, so that state might gain up to some tenths of an eV by relaxing.", "HSE06 often makes so wide a gap too narrow, by a few tenths of an eV or, in the widest, by over 2 eV, so levels may lie further from one edge or both than is given, and one just inside the true gap may be missed.", "Another form of this crystal is 1 meV per atom lower, so this one may be unstable to a distortion that this supercell can't hold."]}, "run_times": {"this_property": ["Our DFT code, r²SCAN single point (10 atoms, 60 k-points): 7 s on 4 vCPUs (Intel Xeon).", "Our DFT code, HSE06 single point with band energies (10 atoms, 60 k-points, bands at 7 k-points): 62 s on 16 vCPUs (Intel Xeon).", "Our DFT code, r²SCAN single point with band energies (10 atoms, 5×5×5 k-mesh, bands at 4 k-points): 13 s on 4 vCPUs (Intel Xeon).", "Our DFT code, r²SCAN DFPT Γ-point phonons, permittivity and Born charges with their ground state (10 atoms, 108 k-points, 288-point k-mesh for the field's response in a reduced basis, 768-point k-mesh for the sum of the electric susceptibility): 11 min on 16 vCPUs (Intel Xeon).", "pydefect, finite-size charge corrections, 28 runs: 1 to 6 s each on 4 vCPUs (AMD EPYC), summing to 74 s.", "Its runs, timed or not, include those on the perfect crystal, and the semilocal search for the defect's structures."]}}